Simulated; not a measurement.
{"formula": "Rb2InPuCl6", "space_group": "P2_1/c", "property": "band gap", "method": {"name": "HSE06, without phonons or spin–orbit coupling", "program": "dft", "known_error": "We have no test on such magnets, and in our tests on four magnetic dioxides of actinides HSE06 missed the measured gap by 0.3 eV on average."}, "notes": ["The least direct gap is taken within one spin.", "Spin–orbit coupling, which is left out, splits a partly filled f shell, and may change this gap markedly.", "Coordinates of k are in the reciprocal axes of the conventional cell.", "The remaining notes are on the crystal's structure and ground state.", "A partly filled 5f shell has several states in r²SCAN, and a calculation can end in one that is up to 0.1 eV per atom above the lowest, with another gap and another ranking of the magnetic orders.", "r²SCAN puts the filled 5f levels of plutonium too high and the empty ones too low, so the real gap may be much wider than r²SCAN's, as it was by 1.5 to 2 eV in our tests of three dioxides.", "r²SCAN+rVV10 can choose the wrong magnetic order, or give one to a crystal that really has none."], "caution": "The crystal's structure or ground state is in some doubt; see the notes after the results.", "values": {"band_gap_eV": 3.05, "gap_type": "indirect", "valence_top_at": "zone-boundary point k = (0, 0.5, 0.5)", "conduction_bottom_at": "Γ", "least_direct_gap_eV": 3.13, "least_direct_gap_at": "zone-boundary point k = (0, 0.5, 0.5)", "band_gap_with_spin_orbit_eV": null}, "structure": {"cell": {"a": 7.413, "b": 8.256, "c": 12.699, "beta": 122.34}, "sites": [["Rb", "4e", 0.209, 0.0863, 0.7478], ["In", "2a", 0, 0, 0], ["Pu", "2d", 0.5, 0, 0.5], ["Cl", "4e", 0.1491, 0.1704, 0.4504], ["Cl", "4e", 0.2715, 0.7164, 0.4335], ["Cl", "4e", 0.3927, 0.0508, 0.2629]], "relaxed_in": "r²SCAN+rVV10", "starting_structure": "a calculated one from the Alexandria database"}, "ground_state": {"method": "r²SCAN+rVV10", "program": "dft", "energy_above_hull_meV_per_atom": 56, "band_gap_eV": 1.12, "band_gap_with_spin_orbit_eV": 0.88, "magnetic_order": "ferromagnetic", "kind_of_order_is_decided_in_this_method": false}, "notes_on_the_results": {"notes": ["Both edges belong to the majority spin.", "HSE06 with spin–orbit coupling isn't set up here for magnets. The change that the coupling makes in r²SCAN+rVV10 would leave a gap of 2.81 eV, but what it does to this partly filled shell there needn't hold in HSE06.", "The remaining notes are on the crystal's structure and ground state.", "The ground state's moments on plutonium are the spins alone, without the orbital moments that spin–orbit coupling brings. The real moments on plutonium, and their order, may be quite different, or they may vanish.", "The magnetic order is undecided, since the lowest states are too close to rank with confidence. The spins lie 7.4 Å or more apart and hardly couple, so they would be paramagnetic at all but the lowest temperatures."]}, "run_times": {"this_property": ["HSE06 single point with band energies, 2 runs (20 atoms, 12 k-points, bands at 6 k-points, spin-polarised): 6.6 to 8.3 min each on 32 vCPUs (Intel Xeon).", "PBEsol+U single point, 2 runs (20 atoms, 4 k-points, spin-polarised): 27 s to 1.8 min each on 4 vCPUs (Intel Xeon).", "PBEsol+U search for the lowest filling of the orbitals (20 atoms, 4 k-points, spin-polarised, light settings): 3.2 min on 4 vCPUs (Intel Xeon).", "Together these used 8.3 vCPU-hours."]}}